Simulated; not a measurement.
{"formula": "CdZn3Te4", "space_group": "P-43m", "property": "point defect", "of": {"defect": "Nd on Cd's site"}, "method": {"name": "r²SCAN+rVV10 supercell at one k-point, searched from several starting structures in PBEsol, corrected for its size, and set against HSE06's band edges, with the 4f electrons of Nd held in the core, as many as Nd³⁺ has", "program": "VASP 6.6.1, with our DFT code for the band edges and the permittivity, and pydefect 0.10.1 for the correction", "known_error": "This sort of defect wasn't checked systematically, but donors' levels deeper than 0.1 eV were 0.4 eV from measured ones on average, and anion vacancies' 0.6 eV; any level at which the 4f shell of Nd gains or loses an electron is missing, and so is any charge that needs one; formation energies were 0.5 eV off for Schottky and Frenkel pairs, nearly all in halides, and a like calculation of neutral oxygen vacancies was 0.8 eV off."}, "notes": ["Charges from +1 to −3 were calculated, in a supercell of 48 atoms whose images lie 10.7 Å apart. There, at one mean-value k-point, away from Γ, VASP relaxed 17 defect structures with PBEsol, and then, with r²SCAN+rVV10, the best at each charge that the defect held. A relaxation stops, often at its first step in the second functional, once it is predicted to gain under 4 meV more in the first or 8 meV in the second, and that gain is counted. One that runs out of steps may have up to 50 meV left. The size correction (after Kumagai and Oba) uses a static permittivity of 10.5.", "The remaining notes are on the crystal's structure and ground state.", "The gap in r²SCAN+rVV10 is typically 20 to 30% too narrow, by our tests.", "With spin–orbit coupling a gap in r²SCAN+rVV10 is usually too narrow, so it needn't be nearer the real one than the gap without."], "caution": "Some of these results are doubtful; see the notes after them.", "values": {"host_band_gap_eV": 2.04, "stable_charges": null, "transition_levels": [{"charges": "+1/0", "above_valence_band_eV": null, "below_conduction_band_eV": null}, {"charges": "0/-1", "above_valence_band_eV": null, "below_conduction_band_eV": null}], "formation_energy_with_fermi_level_at_valence_band_top_eV": {"+1": 0.82, "0": null, "-1": 4.55, "-2": 7.37}, "formation_energy_with_fermi_level_in_mid_gap_eV": null, "growth_for_these_energies": {"favours_the_defect": "most", "chemical_potentials_from_elements_at_0_K_eV": {"Nd": -2.81, "Cd": 0.0}, "in_equilibrium_with": ["the phases into which the crystal would decompose, in its place", "elemental Cd", "solid ZnTe from the Materials Project", "solid Nd₂Te₃ from the Materials Project"]}, "unpaired_electrons_outside_4f_shells": {"+1": 0, "0": 1, "-1": 0}}, "structure": {"cell": {"a": 6.192}, "sites": [["Cd", "1a", 0, 0, 0], ["Zn", "3c", 0, 0.5, 0.5], ["Te", "4e", 0.2598, 0.2598, 0.2598]], "relaxed_in": "r²SCAN+rVV10", "starting_structure": "an ordered model of a disordered alloy, made by putting other elements into a structure from the Materials Project or the Crystallography Open Database and relaxing it with the learned potential PET-OMat"}, "ground_state": {"method": "r²SCAN+rVV10", "program": "our DFT code", "energy_above_hull_meV_per_atom": 11, "magnetic_order": "none"}, "notes_on_the_results": {"notes": ["Aligned by the mean electrostatic potential, HSE06's valence-band top lies 0.25 eV below r²SCAN+rVV10's, and its conduction-band bottom 0.23 eV above r²SCAN+rVV10's, whose gap is 1.57 eV with the supercell's settings. These values leave out spin–orbit coupling, which narrows the ground state's gap by 0.27 eV. Unless it is said below, a deep level stays put while those edges move, so its depth changes by that edge's shift.", "The charges' crossing (+1/−1) lies 1.87 eV above the valence-band top.", "At a charge of +1, it has 6 Te at 3.00 to 3.38 Å and 3 Zn at 3.16 Å, where Cd had 4 Te at 2.79 Å, and lies 2.1 Å off the site. At a charge of −1, it has 3 Zn at 2.76 to 3.30 Å and 5 Te at 3.08 to 3.20 Å, where Cd had 4 Te at 2.79 Å, and lies 2.5 Å off the site, and one Te atom has moved 0.8 Å off its site. At a charge of 0 the defect has the localised electron. 36% of its orbital is on one Nd, with 19% on one Zn and 20% in all on two Te nearby. The Nd's 6 bonds to Te, of 3.00 to 3.38 Å, change by between −0.15 and +0.07 Å. The Nd moves 0.32 Å relative to those neighbours.", "These energies put the crystal 11 meV per atom above its competing phases of other formulas, which is within the functional's error, so it is taken as level with them, which narrows the chemical potentials' range or fixes them.", "The following capture's numbers are only for information, and aren't settled, since the energy of one of its two charges isn't. At a charge of 0 the defect can capture a hole from the valence-band top, which frees 1.76 eV. The atoms then move, by 6.4 amu^½ Å in mass-weighted distance, and give 0.41 eV to phonons, so the emission peaks at 1.34 eV. Of that relaxation, 0.04 eV is the correction for the cell's size, mostly for the ions' polarisation beyond it. The motion and its forces are only those within the cell. By the forces that set off that motion, the phonons' mean energy is 14 meV, and so the Huang–Rhys factor is 29. That makes the band 0.18 eV wide at half its height in the cold, and 0.35 eV at 300 K. The two states' parabolas cross 1.1 eV up, which is the classical barrier to capture without light. Any error in HSE06's gap passes into these energies.", "At a charge of −3 at least one starting structure didn't settle, or rearranged the whole cell, and is left out. The 4f electrons of Nd are held in the core, so any band edge, level or trapping that they would bring is left out.", "At a charge of 0 the electron is loosely trapped. In our tests such ones came out up to 1.1 eV deeper than in HSE06, so that charge's energy and levels aren't settled. That charge may be the lowest in mid-gap, so the energy there isn't settled.", "These numbers aren't settled, and are only for information. The charges that came out stable are +1, 0 and −1. With the Fermi level at the valence-band top, the formation energy came out at 2.57 eV at a charge of 0. A localised carrier's energy is from an orbital of the distorted cell without it, and moves with its band edge from r²SCAN to HSE06. Counted from the valence-band top, the runs put the level (+1/0) at 1.75 eV and the level (0/−1) at 1.98 eV. In mid-gap the formation energy came out at 1.84 eV.", "With the Fermi level at the valence-band top, the formation energy is 9.96 eV at a charge of −3. By these runs that charge is never stable, and in a larger cell the defect may not keep it.", "At a charge of +1 and −1 it has moved so far that it is really an interstitial beside a vacancy. Only the nearest neighbours are listed, so longer bonds may be left out."]}, "run_times": {"this_property": ["Our DFT code, r²SCAN single point, 2 runs (8 atoms): 6 s (54 k-points) and 10 s (256 k-points) on 4 vCPUs (AMD EPYC).", "Our DFT code, r²SCAN single point with band energies, 3 runs (8 atoms): from 6 s (5×5×5 k-mesh, bands at 4 k-points) to 10 s (54 k-points, bands at 19 k-points) on 4 vCPUs (AMD EPYC), summing to 25 s.", "Our DFT code, HSE06 single point with band energies (8 atoms, 54 k-points, bands at 1 k-point): 18 s on 16 vCPUs (AMD EPYC).", "Our DFT code, r²SCAN DFPT Γ-point phonons, permittivity and Born charges with their ground state (8 atoms, 54 k-points, 6×6×6 k-mesh for the density and further k-points of its own for the field's response): 75 s on 4 vCPUs (AMD EPYC).", "pydefect, finite-size charge corrections, 24 runs: 1 to 4 s each on 4 vCPUs, summing to 53 s.", "Its runs, timed or not, include those on the perfect crystal, and any on an element, but not those behind its hull of competing phases."]}}